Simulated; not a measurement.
{"formula": "LaTh3N4", "space_group": "Cmmm", "property": "relaxed structure and formation energy", "method": {"name": "r²SCAN", "program": "our DFT code", "known_error": "On compounds other than oxides and halides in our tests, it missed measured formation enthalpies by 0.06 eV per atom and volumes by 1.6% on average. Its competing phases and elements may have used any of our builds. Put on one zero, their energies agreed within 0.13 meV per atom in nine of ten, but about one magnetic run in fifty ended in another state."}, "notes": ["A learned potential took the relaxation's first steps, and DFT finished it. No distortion of lower symmetry was looked for, except any that an order of spins or orbitals brings, so the crystal may be unstable against one.", "The values with spin–orbit coupling rest on a further run, with no atom moved. All the others leave it out. In our tests on ThN and ThTe, the coupling raised the formation energy by 0.01 eV per atom in our DFT code, but by 0.06 and 0.03 in VASP.", "The hull is built from a list of measured and predicted phases of these elements, in the same method. Most of those were relaxed by a learned potential and then loosely by DFT, which in a few left the potential's cell as it was.", "In our tests the cohesive energies of Th to Cm missed by up to 1 eV per atom.", "The states at the Fermi level are averaged over about 0.1 eV.", "A label such as Th1 counts that element's sites, in the structure's order.", "The formation energy is relative to double hcp La, fcc Th and N₂ molecules.", "Our list of phases has no other structure of this formula, so none was compared.", "Thorium has no stable isotope, so this crystal is radioactive."], "structure": {"cell": {"a": 7.351, "b": 10.4, "c": 3.676}, "sites": [["La", "2a", 0, 0, 0], ["Th", "2b", 0.5, 0, 0], ["Th", "4f", 0.25, 0.25, 0.5], ["N", "4h", 0.2665, 0, 0.5], ["N", "4i", 0, 0.2575, 0]], "relaxed_in": "r²SCAN", "before_relaxation": {"source": "a calculated one from the Alexandria database", "space_group": "Cmmm", "cell": {"a": 7.377, "b": 10.406, "c": 3.674}, "sites": [["La", "2a", 0, 0, 0], ["Th", "2b", 0.5, 0, 0], ["Th", "4f", 0.25, 0.25, 0.5], ["N", "4h", 0.2658, 0, 0.5], ["N", "4i", 0, 0.2571, 0]]}}, "values": {"formation_energy_eV_per_atom": -1.706, "energy_above_hull_meV_per_atom": 8, "cohesive_energy_eV_per_atom": 6.82, "band_gap_eV": 0.0, "states_at_fermi_level_per_eV_per_atom": 0.38, "unenhanced_sommerfeld_coefficient_mJ_per_K2_per_mol_of_atoms": 0.89, "density_g_per_cm3": 10.53, "volume_Å3_per_atom": 17.56, "magnetic_order": "none", "formation_energy_with_spin_orbit_eV_per_atom": -1.704, "band_gap_with_spin_orbit_eV": 0.0, "states_at_fermi_level_with_spin_orbit_per_eV_per_atom": 0.37, "dimensions_of_bonding": 3, "is_polar": false, "nearest_neighbours_Å": {"Th–N": 2.51, "La–N": 2.68}, "neighbours": {"La": "6 N (2 at 2.68 and 4 at 2.69 Å), 10 Th at 3.68 Å and 2 La at 3.68 Å [LaN₆ octahedron, angles 86 to 94°]", "Th1": "6 N (4 at 2.51 and 2 at 2.52 Å), 2 La at 3.68 Å and 10 Th at 3.68 Å [ThN₆ octahedron, angles 86 to 94°]", "Th2": "6 N at 2.60 Å, 8 Th at 3.68 Å and 4 La at 3.68 Å [ThN₆ octahedron, angles 86 to 94°]", "N1": "4 Th (2 at 2.51 and 2 at 2.60 Å) and 2 La at 2.69 Å", "N2": "5 Th (1 at 2.52 and 4 at 2.60 Å) and 1 La at 2.68 Å"}, "lowest_mixture_of_other_formulas": [{"formula": "LaTh2N3", "space_group": "Fddd", "share_of_atoms": 0.75, "formation_energy_eV_per_atom": -1.709, "structure_is_by_analogy": true}, {"formula": "ThN", "space_group": "Fm-3m", "share_of_atoms": 0.25, "formation_energy_eV_per_atom": -1.728, "structure_is_from": "the Materials Project"}], "energy_above_that_mixture_meV_per_atom": 8}, "notes_on_the_results": {"notes": ["Through its 6 N, La shares edges with 2 La and 10 Th, and corners with 6 Th. Through its 6 N, Th1 shares edges with 2 La and 10 Th, and corners with 6 La. Through its 6 N, Th2 shares edges with 4 La and 8 Th, and corners with 6 Th (Th–N–Th 175 to 177°).", "The relaxed crystal is itself among the listed phases, one from Alexandria.", "No lower state came from starting with parallel or opposed spins."]}, "run_times": {"relaxation_and_ground_state": ["The learned potential PET-MAD, first guess at the structure, which DFT may not use (8 atoms): 14 s on 4 vCPUs (Intel Xeon).", "Our DFT code, r²SCAN single point, 10 runs: from 4 s (8 atoms, 240 k-points, light settings) to 40 s (8 atoms, 240 k-points, spin-polarised, light settings) on 4 vCPUs, summing to 2.1 min.", "Our DFT code, r²SCAN single point, 3 runs (spin-polarised, light settings): from 12 s (16 atoms, 5×5×5 k-mesh) to 17 s (16 atoms, 128 k-points) on 16 vCPUs (Intel Xeon), summing to 42 s.", "Our DFT code, r²SCAN relaxation, 2 runs (8 atoms): 23 s (250 k-points, 5 steps) and 44 s (600 k-points, 4 steps) on 4 vCPUs (Intel Xeon).", "Our DFT code, r²SCAN single point with band energies (8 atoms, 324 k-points, bands at 272 k-points): 32 s on 4 vCPUs (Intel Xeon 6975P-C).", "Our DFT code, r²SCAN single point with density of states (8 atoms, 128 k-points, 1,024-point k-mesh for the density of states): 11 s on 4 vCPUs (Intel Xeon Platinum 8488C).", "Our DFT code, r²SCAN+SOC single point with density of states (8 atoms, 128 k-points, 1,024-point k-mesh for the density of states): 58 s on 16 vCPUs (AMD EPYC).", "Together these used 43 vCPU-minutes."]}}